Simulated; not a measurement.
{"material": "amorphous SiO₂/largely crystalline HfO₂ with an oxide layer of Ga, at 10.9×10¹⁴ cations/cm²", "family": "thinner and thicker dipole layers between amorphous silica and largely crystalline hafnia", "design": {"dopant": "Ga", "codopant": null, "share": 50, "cations": 12}, "added_cations_1e14_per_cm2": {"Ga": 10.88}, "method": "Learned potentials made this structure. NEP89 quenched the two films, and PET-MAD relaxed them, and then, with every mass set to 25 u, melted the middle of the stack at 5000 K, held it at 3200 K for 4.5 ps, cooled it to 1400 K in 9 ps and then to 100 K, and relaxed it. r²SCAN at 500 eV (PAW, Γ point, dipole correction) then relaxed it for up to 12 steps, towards 0.12 eV/Å. Atoms tagged 0 stayed where the potentials put them, and those tagged 2 moved as one body. The undoped stacks' and crystalline oxides' values were calculated beforehand in the DFT code, with the same PAW files. A threshold shift is the vacuum step of a blank, which is the same stack with a layer of HfO₂, less this stack's. The blank's layer has as many cations as this one. What HSE06 adds to the blank is taken from a blank with eight. No cell was tested for whether bonds still join the silica to the hafnia.", "check_against_measurements": "At this dose the method failed its check. With La, Al and Y, mean shifts from the blank were 0.37 V off, where predicting no shift gives 0.29, though the three came out in the measured order. From the stack with no layer, which wasn't the check's zero, they were 0.20 V off. The measured values were interpolated or scaled from other doses, and the other elements and quantities are unchecked at this one. No measured shift was compared for Ga.", "limits": "There is no silicon channel, gate metal or fixed charge, and the layer was put at the interface by hand. The potentials have no explicit long-range electrostatics. PET-MAD's energies favour large dipoles more than r²SCAN's do, so it probably exaggerates differences between layers. The slab's free faces can set its gap. The melt's height is fixed by an assumed volume for each oxide, which the added thickness mostly repeats.", "note": "This is one small glass. Its step scatters from glass to glass by 0.6 to 1.2 V, depending on the layer, so only the mean of many is a prediction. A state's shares are as the DFT code divides it among the atoms, and another division would give other shares.", "zero_of_the_shifts": "The blank only adds HfO₂ to HfO₂, which should shift nothing, yet its vacuum step lies 0.41 ± 0.05 V from that of the stack with no layer, for an unknown cause. So the zero of these shifts is unsure by about that much, and those from the blank were mostly more negative than the measured ones.", "threshold_shift_of_all_cells_V": {"mean": 0.132, "standard_error": 0.076, "cells": 128, "mean_from_the_stack_with_no_layer": 0.542}, "r2SCAN": {"vacuum_step_hafnia_less_silica_eV": -2.676, "slab_gap_eV": 3.013, "highest_filled_state_shares": {"O": 0.95, "Si": 0.04, "Hf": 0.0, "Ga": 0.01}, "lowest_empty_state_shares": {"O": 0.52, "Si": 0.03, "Hf": 0.24, "Ga": 0.21}, "threshold_shift_V": 0.547, "largest_force_left_eV_per_angstrom": 0.083, "dopants": {"Ga": {"effective_coordination_number": 4.22, "oxygen_bond_angstrom": 1.879, "share_of_its_oxygens_on_Si": 0.46, "share_of_its_oxygens_on_Hf": 0.59}}, "Si_O_Si_bridges": 37, "oxygens_on_one_Si": 22, "O_O_bonds": 0}, "structure_from_the_learned_potentials": {"cell_angstrom": [10.5, 10.5, 30.0], "elements": "O Si O O O O O O O O O O O Si Si Si O O Si Si O O O O Si Si O Si Si O Si O Si O O O O Si O Si Si O O O Si O O O O O Si O O O O O O O Si O Si O Si O O Si Si Si Si O O O O Hf O O O Hf O O O Hf O O Hf O O Hf Hf O O Hf O O O O Hf O O O O Hf Hf O Hf O Hf Hf O Hf O O O Hf O O Hf O O Hf O O O Hf Hf O Hf O O O O Hf Hf O O Hf O O O O O Hf O O O O Ga Ga Ga O O O O O O Ga O Ga O Ga O O Ga Ga Ga Ga O O O O Ga O O Ga", "tags": "100110001110111100110010000011100110110001111101011010011110000111001100121121222111221122211111122121222221211212221121221121112212211221112221111111111111111111111111111111", "positions_angstrom": [[3.314, 0.891, 11.955], [8.002, 7.991, 6.221], [7.133, 3.147, 7.592], [7.995, 6.542, 9.659], [1.213, 6.778, 10.788], [8.863, 3.274, 5.684], [6.727, 7.056, 5.834], [1.797, 2.548, 8.671], [0.874, 9.352, 11.629], [5.35, 4.833, 13.623], [3.39, 7.865, 10.083], [3.029, 1.208, 6.757], [9.292, 8.79, 17.721], [4.793, 0.224, 12.082], [9.934, 2.998, 12.044], [2.552, 3.48, 15.824], [7.755, 9.486, 5.559], [6.931, 1.698, 5.335], [5.724, 9.756, 14.808], [1.733, 7.604, 17.331], [6.109, 5.636, 7.967], [7.339, 0.576, 7.695], [0.215, 0.702, 10.054], [2.779, 5.827, 8.572], [5.842, 5.8, 6.38], [6.678, 1.872, 8.462], [9.803, 2.257, 8.14], [6.895, 0.259, 6.137], [4.589, 8.822, 9.574], [9.57, 7.568, 12.348], [0.644, 7.661, 11.993], [10.271, 7.116, 8.352], [10.006, 3.238, 6.821], [1.494, 7.506, 13.406], [5.661, 0.582, 15.833], [5.298, 10.439, 6.139], [7.362, 9.566, 14.466], [6.883, 2.34, 11.401], [10.113, 4.796, 7.267], [2.876, 5.554, 6.973], [8.895, 7.682, 9.01], [7.268, 1.752, 9.936], [8.345, 2.619, 12.098], [6.063, 1.213, 12.252], [5.604, 0.245, 17.447], [0.4, 1.846, 12.826], [8.03, 8.326, 7.806], [3.262, 5.304, 11.211], [1.516, 6.285, 6.388], [5.039, 9.769, 10.813], [9.987, 10.007, 10.862], [4.183, 9.732, 8.304], [5.893, 3.528, 11.137], [0.881, 2.665, 6.172], [4.234, 6.1, 6.249], [9.347, 8.917, 9.924], [2.1, 4.892, 19.765], [0.028, 3.182, 10.552], [2.72, 6.371, 10.143], [3.01, 3.944, 6.779], [10.464, 6.344, 6.928], [6.355, 4.455, 5.565], [4.367, 0.51, 7.342], [10.068, 4.444, 12.74], [9.007, 10.338, 12.097], [6.376, 6.485, 9.365], [2.219, 2.569, 7.091], [7.271, 3.165, 5.979], [0.361, 2.173, 9.35], [5.828, 7.979, 9.025], [9.401, 7.14, 5.922], [5.075, 1.674, 8.245], [5.825, 7.462, 18.773], [9.183, 10.105, 24.237], [10.5, 1.785, 18.576], [9.762, 8.764, 14.89], [5.683, 8.642, 22.844], [7.752, 8.676, 19.177], [2.183, 0.864, 22.657], [2.184, 3.39, 22.845], [7.434, 0.899, 24.613], [8.536, 2.786, 16.758], [1.535, 2.232, 15.912], [4.331, 9.823, 17.787], [7.432, 7.523, 23.134], [3.932, 6.149, 24.605], [0.491, 6.666, 17.688], [4.18, 8.764, 19.41], [2.184, 10.107, 24.238], [3.934, 8.957, 24.665], [9.181, 0.859, 22.654], [9.146, 5.855, 20.566], [7.21, 1.976, 20.966], [2.744, 7.539, 18.584], [6.65, 3.339, 17.191], [7.47, 7.36, 20.978], [9.201, 6.261, 16.901], [3.934, 0.899, 24.608], [2.184, 8.64, 22.846], [9.941, 4.141, 20.12], [5.684, 6.116, 22.652], [5.671, 4.336, 15.448], [3.933, 2.274, 23.138], [9.183, 3.385, 22.849], [5.683, 4.858, 24.234], [7.43, 3.709, 24.664], [3.932, 7.525, 23.135], [0.734, 3.65, 18.684], [7.432, 8.957, 24.66], [6.474, 3.08, 19.25], [3.926, 7.115, 20.897], [0.434, 3.706, 24.664], [8.524, 6.644, 18.834], [5.684, 10.108, 24.237], [9.185, 8.636, 22.846], [0.43, 6.147, 24.614], [9.184, 1.57, 20.378], [7.268, 4.732, 20.416], [9.187, 6.109, 22.653], [2.363, 1.126, 20.475], [2.178, 6.113, 22.655], [3.934, 3.708, 24.663], [4.168, 2.106, 21.022], [0.089, 10.306, 18.129], [0.433, 7.52, 23.139], [2.512, 2.502, 18.974], [5.842, 6.135, 20.465], [1.362, 10.476, 14.277], [0.434, 8.956, 24.665], [7.433, 6.15, 24.605], [9.698, 4.258, 17.403], [2.183, 4.857, 24.237], [7.432, 2.272, 23.139], [0.385, 7.033, 20.939], [1.298, 9.163, 16.894], [0.434, 2.271, 23.138], [5.683, 3.391, 22.843], [9.115, 10.186, 19.784], [8.197, 2.232, 18.713], [0.55, 1.953, 21.077], [5.686, 0.865, 22.656], [9.183, 4.856, 24.237], [0.431, 0.897, 24.609], [6.177, 9.634, 20.076], [5.061, 5.755, 16.564], [4.12, 3.138, 15.93], [3.408, 4.114, 18.663], [2.114, 6.437, 20.665], [8.422, 9.396, 16.133], [4.832, 9.897, 13.486], [10.252, 5.877, 15.138], [3.787, 10.114, 20.777], [5.003, 4.598, 19.311], [7.661, 7.452, 16.335], [5.162, 8.495, 15.598], [9.26, 4.528, 14.32], [9.39, 2.729, 14.897], [1.141, 8.786, 14.957], [1.572, 10.145, 19.407], [8.807, 8.971, 13.296], [2.225, 4.375, 17.214], [2.2, 7.284, 15.772], [1.517, 6.0, 14.572], [1.694, 0.485, 12.527], [0.245, 1.45, 14.882], [4.969, 4.928, 11.825], [5.736, 6.163, 10.76], [9.484, 0.653, 16.334], [2.27, 4.41, 14.524], [5.517, 1.396, 18.624], [5.869, 7.317, 16.748], [7.026, 9.879, 17.558], [7.863, 4.679, 15.515], [5.442, 0.668, 20.808]]}, "structure_after_r2SCAN": {"cell_angstrom": [10.5, 10.5, 30.0], "elements": "O Si O O O O O O O O O O O Si Si Si O O Si Si O O O O Si Si O Si Si O Si O Si O O O O Si O Si Si O O O Si O O O O O Si O O O O O O O Si O Si O Si O O Si Si Si Si O O O O Hf O O O Hf O O O Hf O O Hf O O Hf Hf O O Hf O O O O Hf O O O O Hf Hf O Hf O Hf Hf O Hf O O O Hf O O Hf O O Hf O O O Hf Hf O Hf O O O O Hf Hf O O Hf O O O O O Hf O O O O Ga Ga Ga O O O O O O Ga O Ga O Ga O O Ga Ga Ga Ga O O O O Ga O O Ga", "tags": "100110001110111100110010000011100110110001111101011010011110000111001100121121222111221122211111122121222221211212221121221121112212211221112221111111111111111111111111111111", "positions_angstrom": [[3.349, 0.902, 11.98], [8.002, 7.991, 6.221], [7.133, 3.147, 7.592], [8.001, 6.536, 9.656], [1.204, 6.787, 10.747], [8.863, 3.274, 5.684], [6.727, 7.056, 5.834], [1.797, 2.548, 8.671], [0.892, 9.362, 11.598], [5.34, 4.886, 13.598], [3.392, 7.874, 10.078], [3.029, 1.208, 6.757], [9.392, 8.733, 17.655], [4.82, 0.217, 12.082], [9.949, 3.014, 12.019], [2.597, 3.471, 15.74], [7.755, 9.486, 5.559], [6.931, 1.698, 5.335], [5.773, 9.729, 14.783], [1.847, 7.576, 17.249], [6.109, 5.636, 7.967], [7.339, 0.576, 7.695], [0.242, 0.712, 10.055], [2.779, 5.827, 8.572], [5.842, 5.8, 6.38], [6.678, 1.872, 8.462], [9.803, 2.257, 8.14], [6.895, 0.259, 6.137], [4.595, 8.825, 9.568], [9.591, 7.577, 12.321], [0.656, 7.676, 11.949], [10.271, 7.116, 8.352], [10.006, 3.238, 6.821], [1.521, 7.518, 13.35], [5.735, 0.556, 15.805], [5.298, 10.439, 6.139], [7.408, 9.544, 14.444], [6.898, 2.335, 11.405], [10.113, 4.796, 7.267], [2.876, 5.554, 6.973], [8.895, 7.682, 9.01], [7.276, 1.77, 9.934], [8.358, 2.644, 12.097], [6.108, 1.185, 12.257], [5.694, 0.213, 17.412], [0.433, 1.863, 12.79], [8.03, 8.326, 7.806], [3.246, 5.326, 11.215], [1.516, 6.285, 6.388], [5.05, 9.764, 10.812], [9.998, 10.017, 10.841], [4.183, 9.732, 8.304], [5.873, 3.503, 11.194], [0.881, 2.665, 6.172], [4.234, 6.1, 6.249], [9.342, 8.928, 9.918], [2.179, 4.863, 19.68], [0.022, 3.196, 10.526], [2.718, 6.382, 10.129], [3.01, 3.944, 6.779], [10.464, 6.344, 6.928], [6.355, 4.455, 5.565], [4.367, 0.51, 7.342], [10.109, 4.463, 12.706], [9.041, 10.355, 12.09], [6.382, 6.485, 9.355], [2.219, 2.569, 7.091], [7.271, 3.165, 5.979], [0.363, 2.18, 9.337], [5.835, 7.98, 9.028], [9.401, 7.14, 5.922], [5.075, 1.674, 8.245], [5.925, 7.41, 18.722], [9.292, 10.05, 24.174], [10.617, 1.746, 18.55], [9.818, 8.767, 14.851], [5.791, 8.586, 22.78], [7.854, 8.636, 19.12], [2.291, 0.809, 22.594], [2.292, 3.334, 22.782], [7.542, 0.843, 24.549], [8.559, 2.797, 16.672], [1.517, 2.275, 15.919], [4.416, 9.802, 17.753], [7.54, 7.467, 23.07], [4.04, 6.094, 24.541], [0.606, 6.646, 17.635], [4.281, 8.723, 19.355], [2.292, 10.051, 24.175], [4.043, 8.902, 24.601], [9.29, 0.803, 22.59], [9.255, 5.79, 20.508], [7.313, 1.92, 20.899], [2.873, 7.502, 18.488], [6.664, 3.295, 17.142], [7.58, 7.31, 20.924], [9.308, 6.279, 16.86], [4.042, 0.844, 24.545], [2.292, 8.584, 22.783], [10.053, 4.089, 20.022], [5.792, 6.06, 22.588], [5.699, 4.312, 15.382], [4.041, 2.219, 23.074], [9.291, 3.329, 22.785], [5.792, 4.803, 24.17], [7.538, 3.653, 24.6], [4.04, 7.47, 23.072], [0.827, 3.618, 18.552], [7.54, 8.901, 24.597], [6.565, 3.054, 19.195], [4.024, 7.071, 20.842], [0.543, 3.65, 24.6], [8.64, 6.605, 18.8], [5.792, 10.052, 24.174], [9.293, 8.58, 22.782], [0.539, 6.092, 24.55], [9.296, 1.567, 20.295], [7.376, 4.69, 20.375], [9.295, 6.053, 22.589], [2.459, 1.09, 20.394], [2.286, 6.058, 22.591], [4.042, 3.653, 24.6], [4.273, 2.069, 20.958], [0.177, 10.275, 18.067], [0.541, 7.464, 23.075], [2.626, 2.478, 18.898], [5.953, 6.092, 20.408], [1.393, 10.488, 14.235], [0.542, 8.9, 24.601], [7.541, 6.094, 24.541], [9.764, 4.249, 17.312], [2.291, 4.802, 24.173], [7.54, 2.216, 23.075], [0.493, 6.98, 20.883], [1.394, 9.138, 16.831], [0.542, 2.215, 23.074], [5.791, 3.336, 22.779], [9.194, 10.178, 19.701], [8.317, 2.299, 18.654], [0.66, 1.901, 21.024], [5.794, 0.81, 22.593], [9.292, 4.801, 24.174], [0.539, 0.841, 24.545], [6.269, 9.566, 20.031], [5.084, 5.704, 16.536], [4.154, 3.075, 15.765], [3.502, 4.108, 18.604], [2.216, 6.39, 20.601], [8.488, 9.384, 16.096], [4.864, 9.872, 13.478], [10.294, 5.889, 15.077], [3.89, 10.083, 20.713], [5.091, 4.57, 19.284], [7.721, 7.423, 16.322], [5.224, 8.463, 15.577], [9.286, 4.54, 14.273], [9.421, 2.729, 14.832], [1.197, 8.785, 14.899], [1.663, 10.104, 19.348], [8.835, 8.974, 13.268], [2.354, 4.376, 17.136], [2.271, 7.253, 15.686], [1.555, 5.995, 14.478], [1.704, 0.493, 12.474], [0.277, 1.457, 14.835], [4.949, 4.936, 11.804], [5.748, 6.148, 10.749], [9.528, 0.652, 16.303], [2.266, 4.386, 14.445], [5.634, 1.34, 18.613], [5.928, 7.257, 16.696], [7.12, 9.855, 17.52], [7.873, 4.645, 15.452], [5.547, 0.626, 20.733]]}, "run_times": ["melt and quench of 2 cells with the learned potential PET-MAD, 64 runs (174 atoms): 2,351 to 6,699 s each on 4 vCPUs (AMD EPYC, Intel Xeon).", "r²SCAN relaxation, 128 runs (174 atoms): 99 to 1,350 s each on 16 vCPUs (AMD EPYC, Intel Xeon).", "HSE06 single point, 4 runs (174 atoms): 418 to 975 s each on 16 vCPUs (AMD EPYC, Intel Xeon)."]}